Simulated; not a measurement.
{"material": "amorphous SiO₂/largely crystalline HfO₂ with an oxide layer of 75% Mo and 25% Tc", "family": "dipole layers between amorphous silica and largely crystalline hafnia", "design": {"dopant": "Tc", "codopant": "Mo", "share": 75}, "added_cations_1e14_per_cm2": {"Mo": 5.44, "Tc": 1.81}, "method": "Learned potentials made this structure. NEP89 quenched the two films, and PET-MAD relaxed them, and then, with every mass set to 25 u, melted the middle of the stack at 5000 K, held it at 3200 K for 4.5 ps, cooled it to 1400 K in 9 ps and then to 100 K, and relaxed it. r²SCAN at 500 eV (PAW, Γ point, dipole correction) then relaxed it for up to 12 steps, towards 0.12 eV/Å. Atoms tagged 0 stayed where the potentials put them, and those tagged 2 moved as one body. The undoped stacks' and crystalline oxides' values were calculated beforehand in the DFT code, with the same PAW files. A threshold shift is the vacuum step of a blank, which is the same stack with a layer of HfO₂, less this stack's. In trials with Tc alone, no chain of bonds joined the silica to the hafnia in 8 of 11 cells. The shift of such a cell is that of two separate faces with the oxide between them, and not of a bonded gate stack.", "check_against_measurements": "This method missed its check: for six elements, differences between mean shifts were 0.32 V off, where 0.25 was allowed and predicting no change gives 0.44. That supports a large change's direction, and not its size. The other quantities are unchecked. No measured shift was compared for Mo. No measured shift was compared for Tc.", "limits": "There is no silicon channel, gate metal or fixed charge, and the layer was put at the interface by hand. The potentials have no explicit long-range electrostatics. PET-MAD's energies favour large dipoles more than r²SCAN's do, so it probably exaggerates differences between layers. The slab's free faces can set its gap. The melt's height is fixed by an assumed volume for each oxide, which the added thickness mostly repeats.", "note": "This is one small glass. Its step scatters from glass to glass by 0.6 to 1.2 V, depending on the layer, so only the mean of many is a prediction. A state's shares are as the DFT code divides it among the atoms, and another division would give other shares.", "zero_of_the_shifts": "The blank only adds HfO₂ to HfO₂, which should shift nothing, yet its vacuum step lies 0.26 ± 0.05 V from that of the stack with no layer, for an unknown cause. So the zero of these shifts is unsure by about that much, and those from the blank were mostly more negative than the measured ones.", "r2SCAN": {"vacuum_step_hafnia_less_silica_eV": -1.164, "slab_gap_eV": 1.858, "highest_filled_state_shares": {"O": 0.93, "Si": 0.0, "Hf": 0.07, "Tc": 0.0, "Mo": 0.0}, "lowest_empty_state_shares": {"O": 0.5, "Si": 0.01, "Hf": 0.01, "Tc": 0.47, "Mo": 0.02}, "threshold_shift_V": -0.258, "largest_force_left_eV_per_angstrom": 0.104, "dopants": {"Mo": {"effective_coordination_number": 4.06, "oxygen_bond_angstrom": 1.806, "share_of_its_oxygens_on_Si": 0.08, "share_of_its_oxygens_on_Hf": 0.58}, "Tc": {"effective_coordination_number": 3.8, "oxygen_bond_angstrom": 1.705, "share_of_its_oxygens_on_Si": 0.25, "share_of_its_oxygens_on_Hf": 0.0}}, "Si_O_Si_bridges": 46, "oxygens_on_one_Si": 4, "O_O_bonds": 0}, "structure_from_the_learned_potentials": {"cell_angstrom": [10.5, 10.5, 31.0], "elements": "O O Si O O O O O O Si Si O Si Si Si O O O Si O O O Si O O O Si Si O O Si O O O Si O Si O O Si O O O O O Si O Si O Si Si O O Si Si Si O O O O O Si O O O O Si Si O O O O Hf Hf O Hf O O Hf O Hf O O Hf Hf O Hf O Hf O O O O O O Hf O O O O O Hf O Hf O O Hf Hf O O Hf O O O O O O O O O Hf O O O O Hf O O Hf Hf Hf O O Hf O Hf Hf O O O O O Hf O O O O O Tc O O O O O O O O Mo Mo O O Tc O O O O Mo Mo O Mo O O O O Mo O O", "tags": "100001000111110101000100000111101001000111011101100111001001000100101010111212121111222121222211111122111121212122212122121122121111222222221122111111111111111111111111111111111", "positions_angstrom": [[5.29, 4.538, 10.048], [2.27, 1.735, 8.299], [4.449, 5.534, 6.102], [8.019, 7.15, 5.109], [8.524, 3.012, 6.334], [9.998, 5.667, 10.266], [5.318, 6.712, 5.361], [0.569, 9.319, 8.549], [6.514, 10.289, 7.599], [2.825, 0.74, 9.496], [3.051, 6.586, 12.405], [5.702, 8.583, 9.558], [0.84, 0.268, 11.966], [2.854, 1.196, 14.021], [6.81, 8.898, 8.417], [2.088, 4.949, 17.472], [5.598, 1.404, 5.736], [8.32, 9.053, 9.046], [6.651, 0.181, 6.001], [6.735, 7.722, 7.307], [9.37, 0.597, 7.753], [4.072, 1.301, 12.984], [8.494, 4.187, 7.446], [1.124, 5.967, 8.225], [9.398, 8.479, 6.8], [2.342, 7.92, 7.078], [1.857, 1.486, 6.711], [9.479, 2.818, 12.254], [4.165, 1.134, 10.315], [1.521, 6.198, 12.028], [7.179, 2.932, 12.119], [7.057, 4.287, 8.146], [3.952, 5.264, 12.122], [2.818, 5.676, 6.008], [5.484, 4.293, 8.491], [2.26, 2.57, 14.601], [4.62, 2.615, 6.234], [8.17, 0.663, 5.564], [8.886, 5.684, 7.03], [5.135, 8.233, 11.046], [9.532, 2.775, 18.659], [5.94, 6.843, 11.439], [1.88, 10.378, 6.48], [3.579, 7.783, 11.389], [10.276, 1.446, 12.106], [0.21, 4.784, 9.054], [4.791, 5.529, 7.697], [0.599, 5.062, 11.348], [5.277, 9.673, 11.83], [1.972, 9.331, 7.713], [1.638, 6.504, 6.758], [8.405, 3.059, 11.016], [1.734, 0.267, 13.324], [5.434, 5.278, 11.483], [9.27, 1.555, 6.43], [6.573, 7.714, 5.687], [0.079, 9.333, 11.92], [0.367, 1.914, 6.152], [4.869, 4.063, 5.502], [6.272, 1.659, 11.758], [4.868, 2.918, 7.836], [9.285, 6.987, 6.148], [3.149, 9.836, 8.705], [6.379, 4.309, 12.35], [9.59, 3.572, 8.474], [6.321, 9.27, 5.214], [4.937, 0.771, 11.709], [9.541, 9.507, 8.056], [1.701, 0.505, 10.637], [3.066, 2.214, 5.914], [1.285, 4.123, 10.135], [0.346, 6.641, 5.756], [4.877, 4.505, 21.671], [8.193, 4.115, 21.852], [10.084, 0.57, 22.108], [3.076, 0.688, 24.354], [4.661, 0.598, 20.306], [8.326, 9.779, 23.875], [4.87, 9.672, 21.802], [6.575, 7.374, 25.888], [10.236, 1.963, 20.486], [6.332, 3.081, 21.993], [10.269, 3.281, 21.979], [6.426, 1.682, 20.476], [10.076, 5.935, 24.365], [3.072, 4.561, 25.839], [8.329, 3.27, 25.461], [6.568, 0.404, 22.183], [4.827, 8.522, 25.459], [3.145, 3.107, 21.577], [1.327, 7.051, 24.073], [4.824, 1.806, 24.068], [4.826, 7.053, 24.07], [3.074, 9.811, 25.822], [7.515, 10.114, 19.928], [8.004, 9.254, 21.754], [6.558, 5.521, 19.098], [1.526, 8.079, 20.745], [8.29, 2.314, 20.833], [6.366, 8.348, 22.082], [10.074, 7.373, 25.888], [3.076, 5.934, 24.365], [7.154, 1.59, 18.476], [1.506, 4.372, 21.756], [6.049, 10.089, 17.074], [6.604, 5.521, 22.171], [6.575, 5.938, 24.362], [3.108, 1.925, 19.867], [10.08, 2.121, 25.882], [3.83, 4.545, 15.578], [8.326, 8.525, 25.46], [4.093, 8.16, 20.649], [8.331, 4.53, 23.882], [1.33, 1.805, 24.063], [1.321, 9.777, 23.875], [8.626, 4.87, 17.602], [6.578, 9.817, 25.831], [9.931, 8.567, 21.9], [4.831, 9.778, 23.876], [10.081, 4.563, 25.839], [1.164, 9.828, 21.764], [3.076, 2.118, 25.888], [3.032, 0.002, 22.286], [3.344, 2.693, 18.073], [4.822, 4.527, 23.882], [4.825, 3.27, 25.463], [10.263, 5.772, 22.31], [6.576, 4.564, 25.833], [0.236, 4.555, 18.43], [4.549, 4.309, 18.095], [10.225, 6.932, 20.72], [3.118, 5.68, 22.244], [8.324, 7.054, 24.071], [10.078, 0.686, 24.355], [6.576, 2.124, 25.884], [1.326, 8.521, 25.459], [6.576, 0.688, 24.356], [3.078, 7.371, 25.891], [10.075, 9.815, 25.83], [8.327, 1.805, 24.068], [8.281, 7.507, 20.3], [6.24, 3.691, 17.209], [1.329, 3.27, 25.461], [1.326, 4.526, 23.88], [5.101, 3.212, 19.841], [8.837, 10.232, 17.172], [0.377, 3.424, 16.605], [1.198, 5.198, 14.766], [9.518, 8.414, 13.156], [4.795, 6.219, 17.204], [8.977, 5.068, 20.206], [1.38, 5.688, 20.135], [1.414, 0.676, 20.207], [8.362, 2.327, 16.043], [2.746, 7.552, 18.348], [3.266, 6.92, 13.986], [4.074, 8.281, 16.033], [7.436, 9.81, 18.009], [2.948, 7.009, 19.92], [8.851, 7.05, 12.441], [10.487, 4.065, 12.465], [3.059, 9.597, 16.55], [5.926, 6.244, 14.704], [8.256, 2.696, 13.351], [10.453, 7.944, 14.465], [1.232, 3.258, 19.849], [8.042, 6.344, 18.791], [4.428, 6.286, 15.443], [4.038, 5.483, 19.828], [1.824, 4.033, 15.782], [3.41, 0.397, 15.35], [1.448, 9.218, 16.402], [7.498, 7.876, 17.9], [3.323, 10.246, 18.087], [7.917, 2.979, 17.499], [10.063, 6.577, 18.597], [8.288, 9.421, 13.699]]}, "structure_after_r2SCAN": {"cell_angstrom": [10.5, 10.5, 31.0], "elements": "O O Si O O O O O O Si Si O Si Si Si O O O Si O O O Si O O O Si Si O O Si O O O Si O Si O O Si O O O O O Si O Si O Si Si O O Si Si Si O O O O O Si O O O O Si Si O O O O Hf Hf O Hf O O Hf O Hf O O Hf Hf O Hf O Hf O O O O O O Hf O O O O O Hf O Hf O O Hf Hf O O Hf O O O O O O O O O Hf O O O O Hf O O Hf Hf Hf O O Hf O Hf Hf O O O O O Hf O O O O O Tc O O O O O O O O Mo Mo O O Tc O O O O Mo Mo O Mo O O O O Mo O O", "tags": "100001000111110101000100000111101001000111011101100111001001000100101010111212121111222121222211111122111121212122212122121122121111222222221122111111111111111111111111111111111", "positions_angstrom": [[5.277, 4.526, 10.046], [2.27, 1.735, 8.299], [4.449, 5.534, 6.102], [8.019, 7.15, 5.109], [8.524, 3.012, 6.334], [9.934, 5.741, 10.186], [5.318, 6.712, 5.361], [0.569, 9.319, 8.549], [6.514, 10.289, 7.599], [2.831, 0.743, 9.484], [2.99, 6.671, 12.327], [5.698, 8.591, 9.543], [0.772, 0.379, 11.905], [2.791, 1.194, 13.927], [6.81, 8.898, 8.417], [2.052, 4.769, 17.301], [5.598, 1.404, 5.736], [8.318, 9.054, 9.045], [6.651, 0.181, 6.001], [6.735, 7.722, 7.307], [9.37, 0.597, 7.753], [4.025, 1.307, 12.918], [8.494, 4.187, 7.446], [1.124, 5.967, 8.225], [9.398, 8.479, 6.8], [2.342, 7.92, 7.078], [1.857, 1.486, 6.711], [9.43, 2.964, 12.212], [4.178, 1.14, 10.281], [1.443, 6.351, 11.951], [7.123, 2.983, 12.106], [7.057, 4.287, 8.146], [3.846, 5.319, 12.038], [2.818, 5.676, 6.008], [5.484, 4.293, 8.491], [2.157, 2.576, 14.434], [4.62, 2.615, 6.234], [8.17, 0.663, 5.564], [8.886, 5.684, 7.03], [5.114, 8.257, 11.022], [9.442, 2.59, 18.384], [5.881, 6.852, 11.433], [1.88, 10.378, 6.48], [3.545, 7.849, 11.314], [10.334, 1.663, 12.036], [0.186, 4.805, 9.044], [4.791, 5.529, 7.697], [0.511, 5.197, 11.321], [5.279, 9.691, 11.806], [1.972, 9.331, 7.713], [1.638, 6.504, 6.758], [8.331, 3.177, 10.991], [1.663, 0.254, 13.258], [5.358, 5.294, 11.47], [9.27, 1.555, 6.43], [6.573, 7.714, 5.687], [-0.129, 9.522, 11.822], [0.367, 1.914, 6.152], [4.869, 4.063, 5.502], [6.269, 1.674, 11.749], [4.868, 2.918, 7.836], [9.285, 6.987, 6.148], [3.149, 9.836, 8.705], [6.259, 4.315, 12.377], [9.59, 3.572, 8.474], [6.321, 9.27, 5.214], [4.937, 0.784, 11.68], [9.541, 9.507, 8.056], [1.688, 0.532, 10.606], [3.066, 2.214, 5.914], [1.219, 4.187, 10.18], [0.346, 6.641, 5.756], [4.777, 4.311, 21.447], [8.108, 3.953, 21.607], [9.918, 0.349, 21.84], [2.94, 0.466, 24.119], [4.559, 0.441, 20.105], [8.19, 9.557, 23.64], [4.749, 9.485, 21.573], [6.439, 7.152, 25.653], [10.115, 1.771, 20.234], [6.233, 2.89, 21.793], [10.167, 3.052, 21.748], [6.323, 1.516, 20.272], [9.94, 5.713, 24.13], [2.936, 4.339, 25.604], [8.194, 3.048, 25.226], [6.462, 0.21, 21.946], [4.692, 8.3, 25.224], [3.036, 2.91, 21.332], [1.192, 6.829, 23.838], [4.689, 1.584, 23.833], [4.691, 6.831, 23.835], [2.938, 9.589, 25.587], [7.411, 9.92, 19.681], [7.896, 9.066, 21.532], [6.468, 5.37, 18.861], [1.398, 7.894, 20.524], [8.181, 2.181, 20.56], [6.249, 8.165, 21.828], [9.939, 7.151, 25.653], [2.94, 5.712, 24.13], [7.055, 1.415, 18.258], [1.393, 4.156, 21.522], [6.03, 10.004, 16.786], [6.492, 5.332, 21.922], [6.439, 5.716, 24.127], [2.983, 1.717, 19.637], [9.944, 1.899, 25.647], [3.757, 4.504, 15.281], [8.19, 8.303, 25.225], [3.973, 7.99, 20.411], [8.195, 4.308, 23.647], [1.194, 1.583, 23.828], [1.186, 9.555, 23.64], [8.499, 4.702, 17.366], [6.442, 9.595, 25.596], [9.808, 8.354, 21.687], [4.696, 9.556, 23.641], [9.945, 4.341, 25.604], [1.03, 9.63, 21.531], [2.94, 1.896, 25.653], [2.897, -0.197, 22.045], [3.272, 2.517, 17.868], [4.686, 4.305, 23.648], [4.69, 3.048, 25.228], [10.072, 5.541, 22.067], [6.441, 4.342, 25.598], [0.084, 4.391, 18.218], [4.465, 4.14, 17.904], [10.106, 6.739, 20.498], [2.984, 5.478, 22.011], [8.189, 6.832, 23.836], [9.942, 0.464, 24.12], [6.44, 1.902, 25.649], [1.19, 8.299, 25.224], [6.44, 0.466, 24.121], [2.943, 7.149, 25.656], [9.94, 9.593, 25.595], [8.192, 1.583, 23.833], [8.162, 7.309, 20.06], [6.121, 3.519, 16.966], [1.193, 3.048, 25.226], [1.19, 4.304, 23.645], [5.038, 3.061, 19.623], [8.812, 10.093, 17.016], [0.185, 3.487, 16.3], [1.216, 5.324, 14.632], [9.325, 8.533, 13.008], [4.686, 6.085, 17.049], [8.913, 4.865, 19.922], [1.26, 5.5, 19.925], [1.287, 0.481, 19.974], [8.221, 2.111, 15.831], [2.606, 7.342, 18.143], [3.229, 7.017, 13.899], [4.092, 8.259, 15.964], [7.369, 9.66, 17.772], [2.829, 6.82, 19.717], [8.816, 7.113, 12.272], [10.357, 4.264, 12.464], [3.043, 9.556, 16.403], [5.897, 6.204, 14.586], [8.226, 2.769, 13.312], [10.209, 8.143, 14.376], [1.115, 3.066, 19.61], [7.94, 6.204, 18.527], [4.376, 6.215, 15.286], [3.932, 5.304, 19.618], [1.715, 4.047, 15.589], [3.368, 0.419, 15.27], [1.455, 9.131, 16.202], [7.414, 7.723, 17.618], [3.237, 10.146, 17.972], [7.793, 2.802, 17.27], [9.957, 6.416, 18.356], [7.981, 9.438, 13.458]]}, "run_times": ["melt and quench of 2 cells with the learned potential PET-MAD, 64 runs (177 atoms): 2,484 to 8,202 s each on 4 vCPUs (AMD EPYC, Intel Xeon).", "r²SCAN relaxation, 128 runs (177 atoms): 149 to 1,150 s each on 16 vCPUs (AMD EPYC, Intel Xeon).", "HSE06 single point, 4 runs (177 atoms): 838 to 1,922 s each on 16 vCPUs (AMD EPYC, Intel Xeon)."]}